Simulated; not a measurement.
{"formula": "Sr2Ti6O11N2", "space_group": "Cm", "property": "elastic stiffness", "method": {"name": "r²SCAN, from the stresses under strains of about 1% with the atoms relaxed, at 0 K", "program": "dft", "known_error": "In our tests of r²SCAN on semiconductors and insulators without moments, the bulk modulus was typically 6% from the measured one (167 crystals), and the shear modulus 4%, mostly too high (57)."}, "notes": ["The constants are the independent ones, in Voigt's notation, with x along a and y in the plane of a and b.", "The first three moduli are a polycrystal's, as Hill's means of Reuss's and Voigt's bounds, and they give the sound speeds and the Debye temperature. The hydrostatic bulk modulus is a single crystal's, in the limit of zero pressure. The minimum conductivity is Cahill's estimate of what vibrations alone would carry in the same solid fully disordered, at high temperature, and isn't the crystal's.", "An elastically stable crystal can still have unstable vibrations.", "The remaining notes are on the crystal's structure and ground state.", "The gap in r²SCAN is typically 20 to 30% too narrow, by our tests."], "structure": {"cell": {"a": 15.09, "b": 3.804, "c": 9.232, "beta": 97.84}, "sites": [["Sr", "2a", 0, 0, 0], ["Sr", "2a", 0.0973, 0, 0.5472], ["Ti", "2a", 0.306, 0, 0.9872], ["Ti", "2a", 0.3886, 0, 0.3228], ["Ti", "2a", 0.4341, 0, 0.6767], ["Ti", "2a", 0.6653, 0, 0.8557], ["Ti", "2a", 0.7186, 0, 0.2009], ["Ti", "2a", 0.7861, 0, 0.5291], ["O", "2a", 0.254, 0, 0.1914], ["O", "2a", 0.3078, 0, 0.5144], ["O", "2a", 0.3906, 0, 0.8605], ["O", "2a", 0.4324, 0, 0.154], ["O", "2a", 0.4827, 0, 0.468], ["O", "2a", 0.6211, 0, 0.0627], ["O", "2a", 0.6782, 0, 0.3776], ["O", "2a", 0.7126, 0, 0.6633], ["O", "2a", 0.7978, 0, 0.0189], ["O", "2a", 0.8502, 0, 0.3335], ["O", "2a", 0.9074, 0, 0.645], ["N", "2a", 0.1949, 0, 0.8733], ["N", "2a", 0.5496, 0, 0.7603]], "relaxed_in": "r²SCAN", "starting_structure": "a calculated one from the Materials Project"}, "values": {"bulk_modulus_GPa": 144, "shear_modulus_GPa": 63.6, "young_modulus_GPa": 166, "poisson_ratio": 0.31, "elastically_stable": true, "elastic_constants_GPa": {"C11": 181, "C12": 113, "C13": 86.5, "C22": 306, "C23": 108, "C33": 246, "C44": 80.4, "C55": 49.2, "C66": 59.9, "C15": 4.5, "C25": 5.1, "C35": 20.7, "C46": 13.2}, "density_g_per_cm3": 4.22, "hydrostatic_bulk_modulus_GPa": 139, "bulk_modulus_bounds_GPa": [139, 150], "shear_modulus_bounds_GPa": [61.0, 66.3], "universal_anisotropy_index": 0.51, "bulk_over_shear_modulus": 2.27, "young_moduli_along_x_y_z_GPa": [129, 221, 185], "linear_compressibilities_along_x_y_z_per_TPa": [3.75, 1.05, 2.41], "longitudinal_sound_speed_km_per_s": 7.37, "transverse_sound_speed_km_per_s": 3.89, "mean_sound_speed_km_per_s": 4.34, "debye_temperature_K": 557, "minimum_lattice_thermal_conductivity_W_per_m_K": 1.6}, "ground_state": {"method": "r²SCAN", "program": "dft", "energy_above_hull_meV_per_atom": 41, "magnetic_order": "none"}, "run_times": {"this_property": ["r²SCAN relaxation in a fixed cell for the elastic constants, 9 runs (21 atoms, 80 k-points): from 23 s (4 steps) to 55 s (7 steps) on 16 vCPUs (AMD EPYC), summing to 5.9 min."]}}